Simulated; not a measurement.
{"formula": "Cs2S2O3·H2O", "space_group": "C2/m", "property": "Bader charges", "method": {"name": "r²SCAN, with Bader's analysis of the density", "program": "our DFT code", "known_error": "In our tests on over 100 crystals, our DFT code's and VASP's mean charges of an element differed by 0.01 e in the median, and by about 0.3 e at most, in perchlorates, where our DFT code's match a calculation with all the electrons."}, "notes": ["Sites are numbered by element in the order of the structure's list, and are given only where an element's atoms differ by 0.05 e or more.", "A Bader charge is not an oxidation state: in a salt it's usually smaller, and in an alloy it also counts how the atoms share the space.", "Our own script averages the atoms' charges, and gives any maximum of the density on a bond between two like atoms of a non-metal or metalloid to those atoms.", "The remaining notes are on the crystal's structure and ground state.", "The gap in r²SCAN is typically 20 to 30% too narrow, by our tests."], "values": {"mean_charges_e": {"Cs": 0.89, "H": 0.58, "S": 1.29, "O": -1.38}, "charges_of_unlike_sites_e": {"S1": -0.62, "S2": 3.19, "O1": -1.24, "O2": -1.43, "O3": -1.42}, "mean_basin_volumes_Å3": {"Cs": 35.4, "H": 2.4, "S": 17.8, "O": 18.2}}, "structure": {"cell": {"a": 11.281, "b": 5.82, "c": 11.259, "beta": 95.15}, "sites": [["Cs", "4i", 0.1521, 0, 0.4215], ["Cs", "4i", 0.2289, 0, 0.8509], ["H", "8j", 0.0493, 0.1341, 0.1154], ["S", "4i", 0.4544, 0, 0.1296], ["S", "4i", 0.4665, 0, 0.3119], ["O", "4i", 0.1017, 0, 0.1206], ["O", "4i", 0.4055, 0, 0.6467], ["O", "8j", 0.0926, 0.2906, 0.6488]], "relaxed_in": "r²SCAN", "starting_structure": "a calculated one from the Materials Project"}, "ground_state": {"method": "r²SCAN", "program": "our DFT code", "energy_above_hull_meV_per_atom": 28, "magnetic_order": "none"}, "run_times": {"this_property": ["Our DFT code, r²SCAN single point with Bader charges (20 atoms, 120 k-points): 9 s on 16 vCPUs (AMD EPYC)."]}}